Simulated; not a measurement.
{"formula": "BaZn3V2O8(OH)2", "space_group": "R-3m", "property": "Seebeck coefficient against doping and temperature", "of": {"carriers": "electrons"}, "method": {"name": "Boltzmann equation at a constant relaxation time, on r²SCAN's bands with spin–orbit coupling", "program": "The DFT code and BoltzTraP2 26.3.1", "known_error": "In our only tests with gaps over 1 eV in r²SCAN, on three oxides and TiCoSb, whose gaps reach 2.2 eV, it fell short of all 14 measured coefficients, typically by a third."}, "notes": ["BoltzTraP2 interpolated the bands from 73 k-points that symmetry leaves distinct, and misses further points near the edges by about 1 meV.", "Each mass is that of one parabolic band with as many electrons and the same conductivity or Seebeck coefficient.", "The values without an axis are for grains of all orientations side by side.", "While one sign of carrier conducts, the coefficient depends on how the relaxation time changes with energy, and not on its length. The second set of values has scattering in proportion to the density of states, which in doped crystals missed measurements by more, nearly always falling short, and sometimes had the wrong sign.", "Doping only moves the Fermi level in the static crystal's bands, which is crude at 10²¹ per cm³. Phonon drag and polarons are left out, and whether the crystal can be so doped or so heated isn't calculated.", "The remaining notes are on the crystal's structure and ground state.", "In our tests on thirteen oxides of pentavalent V, the gap in r²SCAN was from 13% narrower than the measured one to 30% wider, and more often wider."], "caution": "Some of these results are doubtful; see the notes after them.", "structure": {"cell": {"a": 5.941, "c": 20.941}, "sites": [["Ba", "3a", 0, 0, 0], ["Zn", "9d", 0.5, 0, 0.5], ["V", "6c", 0, 0, 0.4121], ["O", "6c", 0, 0, 0.2102], ["O", "6c", 0, 0, 0.3326], ["O", "18h", 0.1607, 0.8393, 0.562], ["H", "6c", 0, 0, 0.2577]], "relaxed_in": "r²SCAN", "starting_structure": "a measured one from the Crystallography Open Database"}, "values": {"net_doping_per_cm3": [1e+18, 1e+19, 1e+20, 1e+21], "seebeck_coefficient_microvolt_per_K": {"300 K": [-714, -516, -319, -129], "600 K": [-771, -572, -374, -175], "900 K": [-804, -606, -407, -208]}, "seebeck_coefficient_with_scattering_by_density_of_states_microvolt_per_K": {"300 K": [-658, -460, -264, -80], "600 K": [-734, -536, -338, -141], "900 K": [-775, -577, -379, -180]}, "seebeck_coefficient_by_axis_microvolt_per_K": {"a": {"300 K": [-714, -515, -318, -128], "600 K": [-771, -573, -374, -175], "900 K": [-805, -607, -408, -209]}, "c": {"300 K": [-717, -518, -321, -132], "600 K": [-771, -572, -374, -174], "900 K": [-802, -604, -406, -206]}}, "conductivity_over_relaxation_time_1e18_per_ohm_m_s": {"300 K": [0.0079, 0.079, 0.78, 6.6], "600 K": [0.0046, 0.046, 0.45, 3.9], "900 K": [0.003, 0.029, 0.29, 2.6]}, "conductivity_over_relaxation_time_by_axis_1e18_per_ohm_m_s": {"a": {"300 K": [0.0087, 0.086, 0.85, 7.2], "600 K": [0.005, 0.05, 0.49, 4.3], "900 K": [0.0032, 0.032, 0.32, 2.9]}, "c": {"300 K": [0.0065, 0.065, 0.64, 5.5], "600 K": [0.0038, 0.038, 0.37, 3.3], "900 K": [0.0024, 0.024, 0.24, 2.2]}}, "fermi_level_above_the_conduction_band_bottom_eV": {"300 K": [-0.16, -0.1, -0.04, 0.04], "600 K": [-0.38, -0.26, -0.14, -0.01], "900 K": [-0.62, -0.44, -0.26, -0.07]}, "conductivity_mass_in_electron_masses": {"300 K": [3.6, 3.6, 3.6, 4.3], "600 K": [6.2, 6.2, 6.3, 7.2], "900 K": [9.5, 9.6, 9.7, 11]}, "seebeck_mass_in_electron_masses": {"300 K": [5.5, 5.5, 5.5, 4.9], "600 K": [4.3, 4.3, 4.2, 3.8], "900 K": [3.7, 3.7, 3.7, 3.4]}, "highest_power_factor_over_relaxation_time_1e10_W_per_m_K2_s": {"300 K": 12, "600 K": 12, "900 K": 11}, "doping_at_that_power_factor_per_cm3": {"300 K": 5e+20, "600 K": 8e+20, "900 K": 1e+21}, "seebeck_coefficient_at_that_power_factor_microvolt_per_K": {"300 K": -181, "600 K": -198, "900 K": -208}, "gap_of_these_bands_eV": 3.26}, "ground_state": {"method": "r²SCAN", "program": "dft", "energy_above_hull_meV_per_atom": 0, "magnetic_order": "none"}, "notes_on_the_results": {"notes": ["The bands have a gap of 3.26 eV, against a gap of 3.27 eV without spin–orbit coupling.", "Within 0.3 eV of their bottom, the conduction bands have minima at the zone-boundary point k = (0.5, 0, 0.5) (3 valleys), at the zone-boundary point k = (0, 0, 1.5) (one valley, 0.18 eV higher) and at a point near k = (0.32, 0.35, 0.51) (2 valleys, 0.22 eV higher). Here k is in the reciprocal axes of the conventional cell. Valleys with a barrier of under 15 meV between them count as one.", "The highest power factor is sought among the dopings of 10¹⁷ to 10²¹ per cm³ that give the coefficient the carriers' own sign, and leave the Fermi level within 0.5 eV of the gap. At 900 K it is still rising at one of those limits."]}, "run_times": {"this_property": ["r²SCAN+SOC single point with band energies, 2 runs (18 atoms, 50 k-points): 24 s (bands at 28 k-points) and 28 s (bands at 85 k-points) on 16 vCPUs (AMD EPYC).", "BoltzTraP2, band interpolation and Boltzmann transport (18 atoms, 12 bands, 73 irreducible k-points): 5 s on 4 vCPUs (AMD EPYC).", "BoltzTraP2, band interpolation and search for valleys (18 atoms, 12 bands, 73 irreducible k-points): 2 s on 4 vCPUs (AMD EPYC).", "Together these used 14 vCPU-minutes."]}}